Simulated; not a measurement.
{"formula": "Ti5Fe7", "space_group": "P-3m1", "property": "orbital make-up of the electronic states", "method": {"name": "r²SCAN, with Löwdin's projections of the states", "program": "our DFT code", "known_error": "In our tests on 61 crystals, our DFT code and VASP agreed within 0.05 eV on a centre and 1 point on a share nine times in ten, but another choice of orbitals often changes a share by 10 to 60% of itself, and typically moves a centre by 0.1 eV, or by 0.3 for an early metal's d and 0.7 for a metal's p."}, "notes": ["Our DFT code projects the states on free atoms' orbitals, made orthogonal by Löwdin's method, and our own script averages over energy, so counts and shares are approximate.", "A shell's centre is the mean energy of the middle 80% of its filled states, over all its element's atoms, and its marks are the means around their 10% and 90% points. Its count includes its share of the bonds, so a formally empty shell has one too.", "Energies are from the Fermi level, and states are counted down to −12 eV, or −17 for Ti 3d. A shell may have gaps between its marks, so its centre is a mean and needn't be a level. Weight in a distant band can pull a mark far out, and the centre too.", "Densities of states are of both spins, and are converged to about 5%, except beside narrow peaks and in dips. Those at the Fermi level are averaged over about 0.1 eV, so beside a steep edge they take in its tail.", "The rest of the states lies in shells that aren't named, such as most elements' outer s, or in no orbital, as between the atoms. Most metals' empty p shells aren't projected on, so their neighbours' counts and shares take in part of that weight.", "The remaining notes are on the crystal's structure and ground state.", "r²SCAN puts the magnetic metals Cr, Fe and Co too low in energy beside many of their compounds, so one that has been made can seem unstable, most of all where that element is among its competing phases.", "r²SCAN can give a metal moments that are too large, or that the real one lacks, and can choose the wrong order."], "structure": {"cell": {"a": 4.878, "c": 7.942}, "sites": [["Ti", "1a", 0, 0, 0], ["Ti", "2d", "1/3", "2/3", 0.0668], ["Ti", "2d", "1/3", "2/3", 0.4405], ["Fe", "1b", 0, 0, 0.5], ["Fe", "6i", 0.1705, 0.8295, 0.7453]], "relaxed_in": "r²SCAN", "starting_structure": "a guess, made by putting other elements into another crystal's structure, and relaxing or resizing it with learned potentials"}, "values": {"filled_shells": {"Ti 3d": {"electrons_per_atom": 2.9, "centre_eV": -1.91, "lower_mark_eV": -3.9, "upper_mark_eV": -0.6}, "Fe 3d": {"electrons_per_atom": 6.8, "centre_eV": -2.63, "lower_mark_eV": -4.3, "upper_mark_eV": -1.1}}, "states_at_the_fermi_level_per_eV_per_atom": 0.6, "mean_states_per_eV_per_atom_in_ranges_from_the_fermi_level": {"−1.5 to 0 eV": 1.1, "−0.3 to 0 eV": 0.62, "0 to 0.3 eV": 0.79, "0 to 1.5 eV": 1.2}, "shares_at_the_fermi_level_percent": {"Ti 3d": 43, "Fe 3d": 41, "the rest": 16}, "states_at_the_fermi_level_per_eV_per_atom_of_its_element": {"Ti 3d": 0.62, "Fe 3d": 0.42}}, "ground_state": {"method": "r²SCAN", "program": "our DFT code", "energy_above_hull_meV_per_atom": 55, "magnetic_order": "ferrimagnetic"}, "notes_on_the_results": {"notes": ["Within 1.5 eV of the Fermi level the density of states, per eV and atom and averaged over about 0.1 eV, is highest (2.20) at −1.35 eV. Within 1.5 eV of the Fermi level it is lowest (0.46) at −0.45 eV."]}, "run_times": {"this_property": ["Our DFT code, r²SCAN single point with density of states (12 atoms, 405 k-points, 2,304-point k-mesh for the density of states, spin-polarised): 31 s on 16 vCPUs (AMD EPYC)."]}}